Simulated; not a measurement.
{"conductor": "Ir (fcc)", "boundary": "Σ11 (332)[1-10] symmetric tilt boundary", "disorientation_deg": 50.5, "series": ["The resistance of grain boundaries in Ir (fcc): symmetric tilt about [1-10]", "The resistance of grain boundaries in Ir (fcc): the misorientation of the (113) twin, on other planes through [1-10]", "The resistance of the Σ11 (332)[1-10] symmetric tilt boundary in cubic conductors"], "method": "Landauer transmission at zero bias between two semi-infinite perfect crystals, from plane-wave PAW DFT in our DFT code, in r²SCAN, PBEsol, LAK (the meta-GGA of Lebeda, Aschebrock and Kümmel) and PBEsol+SOC (with spin–orbit coupling), all on one structure. The junction's potential comes from a slab of 118 atoms, with about 15 Å or more of each crystal, k-points that span 38 Å or more, a Gaussian smearing of 0.1 eV and no search for lower electronic states. The program then solved that slab again with Fermi–Dirac occupations at 300 K, on k-points that it chose for an error of 1% in the resistance (126 inequivalent ones in r²SCAN, where the table of runs counts the first run's). Each crystal's potential comes from a bulk run of its own. The plane waves fade out smoothly around 570 eV in r²SCAN, 330 eV in PBEsol, 570 eV in LAK and 330 eV in PBEsol+SOC. The conductance per area, G, is averaged over the electrons' energies at 300 K, with the atoms at rest, and is summed over 487 inequivalent k-points in r²SCAN, which the program refined. With G₁ and G₂ the perfect crystals' ballistic conductances, the specific resistance is 1/G − (1/G₁ + 1/G₂)/2, a formula that takes the arriving electrons' directions to be randomised. 1 fΩ m² is 10⁻¹⁵ Ω m².", "structure_found_by": "The clean boundary is flat, ordered and at 0 K. 2,169 trials on interatomic potentials, ranked by the learned potential PET-MAD, proposed its forms. r²SCAN relaxed the best in a periodic bicrystal, whose boundaries are about 13 Å apart, and this is the lowest that ended soundly, or the simplest that ties with it. It was then set between two perfect crystals at r²SCAN's lattice, which were held at the offset of that bicrystal's grains, and r²SCAN relaxed the 18 Å between them again, in a slab with about 7 Å or more of each.", "tests": "On 15 ordered grain boundaries in 11 conductors, 25 Å of each crystal in the slab changed the resistance by at most 0.5%. Relaxing a region about 10 Å thicker around each of those boundaries changed its resistance by at most 2%. As a second code, SIESTA with TBtrans repeated 200 of our smaller ordered boundaries in PBEsol, on the same structures and by the same formula. Of those, 95 had a guest, and 183 were drawn at random. It gave no result on 2 more. Our DFT code's whole resistance differed from SIESTA's by a median 1.3%, and by at most 20%.", "lab_check": "This method missed its lab check. As a share of what measured polycrystals show for each boundary crossed, which is itself uncertain by up to twofold, the median resistance of clean coincidence boundaries was about 90% in Al, 20% in Cu and 20% in Ni. Against less certain measurements it was about 50% in Au and 80% in Mo. Aluminium's coherent twin resisted 9 times as much as in its one measurement, in each of two programs. Earlier studies by this method missed too, as real boundaries in bulk metals resisted more than the calculated ones.", "results": {"r²SCAN": {"specific_resistance_fOhm_m2": 0.492, "conductance_per_fOhm_m2": 0.9887, "perfect_crystal's_ballistic_conductance_per_fOhm_m2": 1.93, "percent_of_channels_reflected": 48.6, "program's_estimate_of_the_k_sum's_error_in_the_conductance_percent": 0.7}, "PBEsol": {"specific_resistance_fOhm_m2": 0.478, "conductance_per_fOhm_m2": 1.007, "perfect_crystal's_ballistic_conductance_per_fOhm_m2": 1.94, "percent_of_channels_reflected": 48.2, "program's_estimate_of_the_k_sum's_error_in_the_conductance_percent": 0.6}, "LAK": {"specific_resistance_fOhm_m2": 0.516, "conductance_per_fOhm_m2": 0.9576, "perfect_crystal's_ballistic_conductance_per_fOhm_m2": 1.89, "percent_of_channels_reflected": 49.4, "program's_estimate_of_the_k_sum's_error_in_the_conductance_percent": 0.7}, "PBEsol+SOC": {"specific_resistance_fOhm_m2": 0.524, "conductance_per_fOhm_m2": 0.9376, "perfect_crystal's_ballistic_conductance_per_fOhm_m2": 1.84, "percent_of_channels_reflected": 49.2, "program's_estimate_of_the_k_sum's_error_in_the_conductance_percent": 0.8}}, "range_across_methods_as_percent_of_their_mean": 9.1, "resistivity_that_one_such_boundary_across_a_line_every_10_nm_would_add_uOhm_cm": {"r²SCAN": 4.92, "PBEsol": 4.78, "LAK": 5.16, "PBEsol+SOC": 5.24}, "copper_calculated_likewise": {"boundary": "Σ11 (332)[1-10] symmetric tilt boundary", "specific_resistance_fOhm_m2": {"r²SCAN": 0.185, "PBEsol": 0.184, "LAK": 0.188}, "this_boundary's_over_that": {"r²SCAN": 2.7, "PBEsol": 2.6, "LAK": 2.7}}, "the_boundary": {"about": "In r²SCAN, for the clean boundary in the periodic bicrystal. A bond joins atoms within 3.28 Å. An atom is disturbed if its neighbours lie, as a root mean square, over a tenth of the shortest bond from their places in either grain.", "lattice_constants_A": [3.845, 3.845, 3.845], "energy_J_m2": 1.451, "excess_volume_A3_per_A2": 0.28, "repeat's_area_A2": 34.7, "the_boundary's_plane_is": "a glide plane", "disturbed_atoms_per_nm2": 34.6, "net_bonds_missing_per_nm2": 17.3, "shortest_distances_A": {"bicrystal": {"Ir–Ir": 2.52}, "bulk": {"Ir–Ir": 2.72}}}, "its_electrons": {"method": "r²SCAN", "percent_reflected_at_0.15_eV_below_the_Fermi_level_at_it_and_0.15_eV_above": [48, 49, 49], "least_and_most_Bader_charge_e": {"between_the_crystals": {"Ir": [-0.04, 0.03]}, "in_the_lower_crystal": {"Ir": -0.01}}}, "structure": {"repeat_in_the_plane_A": [[2.7188, 0.0, 0.0], [0.0, 12.7524, 0.0]], "lower_crystal": {"fills_the_heights_below_A": 3.417, "vectors_A": [[-2.7188, 0.0, 0.0], [0.0, -12.7524, 0.0], [1.3594, 2.3186, 0.4099]], "atoms_A": [["Ir", 2.039, 8.405, 6.081]]}, "atoms_between_A": [["Ir", 2.039, 7.241, 3.619], ["Ir", 0.68, 9.566, 4.035], ["Ir", 2.039, 11.874, 4.46], ["Ir", 0.68, 1.448, 4.84], ["Ir", 2.039, 3.777, 5.262], ["Ir", 0.68, 6.093, 5.683], ["Ir", 2.039, 8.41, 6.066], ["Ir", 0.68, 10.707, 6.533], ["Ir", 2.039, 0.295, 6.898], ["Ir", 0.68, 2.606, 7.282], ["Ir", 2.039, 4.917, 7.724], ["Ir", 0.68, 7.27, 8.128], ["Ir", 2.039, 9.535, 8.568], ["Ir", 0.68, 11.897, 8.949], ["Ir", 2.039, 1.46, 9.34], ["Ir", 0.68, 3.738, 9.762], ["Ir", 2.039, 6.107, 10.133], ["Ir", 0.68, 8.353, 10.717], ["Ir", 2.039, 10.697, 10.948], ["Ir", 0.68, 0.4, 11.372], ["Ir", 2.039, 2.589, 11.987], ["Ir", 0.68, 4.93, 12.055], ["Ir", 0.68, 11.306, 13.088], ["Ir", 2.039, 8.965, 13.157], ["Ir", 0.68, 6.776, 13.772], ["Ir", 2.039, 4.32, 14.195], ["Ir", 0.68, 1.976, 14.427], ["Ir", 2.039, 12.483, 15.01], ["Ir", 0.68, 10.115, 15.382], ["Ir", 2.039, 7.837, 15.804], ["Ir", 0.68, 5.52, 16.195], ["Ir", 2.039, 3.159, 16.576], ["Ir", 0.68, 0.894, 17.016], ["Ir", 2.039, 11.293, 17.419], ["Ir", 0.68, 8.982, 17.862], ["Ir", 2.039, 6.671, 18.245], ["Ir", 0.68, 4.331, 18.611], ["Ir", 2.039, 2.033, 19.078], ["Ir", 0.68, 12.469, 19.461], ["Ir", 2.039, 10.153, 19.882], ["Ir", 0.68, 7.824, 20.303], ["Ir", 2.039, 5.498, 20.683], ["Ir", 0.68, 3.19, 21.109], ["Ir", 2.039, 0.865, 21.525]], "upper_crystal": {"fills_the_heights_above_A": 21.727, "vectors_A": [[2.7188, 0.0, 0.0], [0.0, 12.7524, 0.0], [-1.3594, -2.3186, 0.4099]], "atoms_A": [["Ir", 0.68, 4.347, 18.653]]}}, "run_times": ["r²SCAN relaxation between two leads, in our DFT code (78 atoms): 13 s on one H200.", "r²SCAN transmission in our DFT code (118 atoms): 225 s on one H200.", "PBEsol transmission in our DFT code (118 atoms): 139 s on one H200.", "LAK transmission in our DFT code (118 atoms): 206 s on one H200.", "PBEsol+SOC transmission in our DFT code (118 atoms): 721 s on one H200."]}